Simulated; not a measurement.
{"formula": "C30H40CoN6", "space_group": "P-1", "property": "relaxed structure and formation energy", "method": {"name": "r²SCAN+rVV10", "program": "dft", "known_error": "On molecular and organic crystals with hydrogen in our tests, none with a Hubbard U, it put 14 formation energies 0.1 eV per atom below their measured enthalpies, and made volumes 5% too small, on average. Its competing phases and elements may have used any of our builds. Put on one zero, their energies agreed within 0.13 meV per atom in nine of ten, but about one magnetic run in fifty ended in another state."}, "notes": ["The hull is built from a list of measured and predicted phases of these elements, in the same method. Most of those were relaxed by a learned potential and then loosely by DFT, which in a few left the potential's cell as it was.", "In our tests the cohesive energies of 22 transition metals missed by 0.4 eV per atom on average, and a compound carries its elements' errors in proportion.", "The formation energy leaves out zero-point energy, which matters with so much hydrogen, and in our tests those of compounds rich in N–H bonds lay 0.06 to 0.19 eV per atom below their measured enthalpies.", "The cohesive energy is relative to free atoms, and not to free molecules.", "An organic compound can lie far above the hull and still keep, since its bonds change only over high barriers.", "The groups are judged by their atoms' distances, and leave out bonds to metals.", "A label such as N1 counts that element's sites, in the structure's order.", "Our list of phases has no other structure of this formula, so none was compared.", "Without a U, the gap in r²SCAN+rVV10 of a compound with moments on an open d shell can be several times too narrow.", "r²SCAN+rVV10 can choose the wrong magnetic order, or give one to a crystal that really has none."], "caution": "Some of these results are doubtful; see the notes after them.", "values": {"formation_energy_eV_per_atom": -0.084, "energy_above_hull_meV_per_atom": 121, "cohesive_energy_eV_per_atom": 4.74, "band_gap_eV": 1.68, "gap_is_direct": false, "least_direct_gap_eV": 1.7, "density_g_per_cm3": 1.34, "volume_Å3_per_atom": 8.76, "magnetic_order": "ferromagnetic", "kind_of_order_is_decided_in_this_method": false, "net_moment_μB_per_formula_unit": 1.0, "covalent_groups_of_non_metals_per_formula_unit": {"C13H17N2": 2, "C2H3N": 2}, "dimensions_of_bonding": 0, "is_polar": false, "nearest_neighbours_Å": {"N–H": 1.02, "H–C": 1.08, "N–C": 1.16, "C–C": 1.39, "N–Co": 1.84}, "neighbours": {"N1 and N2": "1 H at 1.02 Å, 1 C at 1.33 Å and 1 Co at 1.84 to 1.85 Å (C–N–Co 130 to 131°)", "N3": "1 C at 1.16 Å", "H1, H2, H3, H4, H5, H6, H8, H10, H11, H12, H13, H14, H15, H16, H17, H18, H19 and H20": "1 C at 1.08 to 1.10 Å", "H7": "1 N at 1.02 Å, facing 1 N at 2.41 Å (N–H···N 157°)", "H9": "1 N at 1.02 Å, facing 1 N at 2.18 Å (N–H···N 167°)", "Co": "4 N (2 at 1.84 and 2 at 1.85 Å) [CoN₄ square]", "C1 and C5": "1 N at 1.33 Å and 2 C at 1.39 to 1.50 Å", "C2, C4, C8, C10 and C14": "3 H at 1.09 to 1.10 Å and 1 C at 1.44 to 1.50 Å", "C3, C9 and C12": "1 H at 1.08 to 1.09 Å and 2 C at 1.39 to 1.40 Å (C–C–C 122 to 123°)", "C6, C7, C11 and C15": "3 C at 1.39 to 1.50 Å", "C13": "1 N at 1.16 Å and 1 C at 1.44 Å (N–C–C 180°)"}, "lowest_mixture_of_other_formulas": [{"formula": "CH4", "space_group": "I-43m", "share_of_atoms": 0.357, "formation_energy_eV_per_atom": -0.258, "structure_is_from": "the Materials Project"}, {"formula": "C", "share_of_atoms": 0.318}, {"formula": "NH3", "space_group": "P2_13", "share_of_atoms": 0.312, "formation_energy_eV_per_atom": -0.365, "structure_is_from": "the Materials Project"}, {"formula": "Co", "share_of_atoms": 0.013}], "energy_above_that_mixture_meV_per_atom": 121}, "structure": {"cell": {"a": 8.317, "b": 8.553, "c": 10.624, "alpha": 112.76, "beta": 97.89, "gamma": 98.02}, "sites": [["N", "2i", 0.0677, 0.8794, 0.8373], ["N", "2i", 0.1235, 0.8933, 0.0871], ["N", "2i", 0.3835, 0.7062, 0.922], ["H", "2i", 0.0182, 0.356, 0.4742], ["H", "2i", 0.0483, 0.3421, 0.7618], ["H", "2i", 0.0022, 0.4813, 0.1071], ["H", "2i", 0.0055, 0.483, 0.273], ["H", "2i", 0.0964, 0.0246, 0.4223], ["H", "2i", 0.134, 0.8085, 0.5262], ["H", "2i", 0.1437, 0.797, 0.8404], ["H", "2i", 0.1836, 0.6941, 0.6289], ["H", "2i", 0.1957, 0.8167, 0.0326], ["H", "2i", 0.2272, 0.2438, 0.0238], ["H", "2i", 0.2765, 0.4454, 0.661], ["H", "2i", 0.2858, 0.2258, 0.8654], ["H", "2i", 0.305, 0.4351, 1.0016], ["H", "2i", 0.2902, 0.4515, 0.3116], ["H", "2i", 0.3124, 0.3454, 0.4909], ["H", "2i", 0.3195, 0.1258, 0.6256], ["H", "2i", 0.3966, 0.12, 0.2622], ["H", "2i", 0.4283, 0.5556, 0.6062], ["H", "2i", 0.4332, 0.8407, 0.6019], ["H", "2i", 0.4191, 0.947, 0.7778], ["Co", "1a", 0, 0, 0], ["C", "2i", 0.0303, 0.8776, 0.7113], ["C", "2i", 0.0334, 0.5657, 0.219], ["C", "2i", 0.069, 0.0156, 0.3168], ["C", "2i", 0.087, 0.7496, 0.5923], ["C", "2i", 0.1451, 0.9086, 0.2178], ["C", "2i", 0.2133, 0.6556, 0.2649], ["C", "2i", 0.2661, 0.8167, 0.2617], ["C", "2i", 0.316, 0.3016, 0.9783], ["C", "2i", 0.3315, 0.5763, 0.3088], ["C", "2i", 0.373, 0.4287, 0.5996], ["C", "2i", 0.4356, 0.8951, 0.2992], ["C", "2i", 0.4506, 0.1881, 0.6574], ["C", "2i", 0.4829, 0.2975, 0.034], ["C", "2i", 0.4972, 0.0661, 0.295], ["C", "2i", 0.4999, 0.3471, 0.6513]], "relaxed_in": "r²SCAN+rVV10", "before_relaxation": {"source": "a measured one from the Crystallography Open Database", "space_group": "P-1", "cell": {"a": 8.563, "b": 8.609, "c": 10.728, "alpha": 110.25, "beta": 97.55, "gamma": 96.7}, "sites": [["N", "2i", 0.0651, 0.8796, 0.8399], ["N", "2i", 0.1275, 0.8978, 0.0909], ["N", "2i", 0.3862, 0.7064, 0.9308], ["H", "2i", 0.001, 0.3412, 0.4517], ["H", "2i", 0.0152, 0.3466, 0.7363], ["H", "2i", 0.0243, 0.5413, 0.1217], ["H", "2i", 0.0394, 0.4763, 0.2449], ["H", "2i", 0.0981, 0.025, 0.4062], ["H", "2i", 0.1214, 0.81, 0.5419], ["H", "2i", 0.1339, 0.814, 0.8486], ["H", "2i", 0.1749, 0.7118, 0.6381], ["H", "2i", 0.1797, 0.8262, 0.04], ["H", "2i", 0.2467, 0.2559, 0.0214], ["H", "2i", 0.2924, 0.4497, 0.6682], ["H", "2i", 0.2927, 0.2188, 0.8752], ["H", "2i", 0.3073, 0.4086, 0.9771], ["H", "2i", 0.3119, 0.4708, 0.3072], ["H", "2i", 0.3157, 0.3645, 0.5152], ["H", "2i", 0.3437, 0.1327, 0.6267], ["H", "2i", 0.3959, 0.1268, 0.2927], ["H", "2i", 0.4211, 0.5427, 0.6103], ["H", "2i", 0.4362, 0.8588, 0.6151], ["H", "2i", 0.4579, 0.9398, 0.7762], ["Co", "1a", 0, 0, 0], ["C", "2i", 0.0247, 0.8765, 0.715], ["C", "2i", 0.0535, 0.5757, 0.22], ["C", "2i", 0.0781, 0.0217, 0.316], ["C", "2i", 0.0854, 0.7534, 0.6008], ["C", "2i", 0.1525, 0.9156, 0.2206], ["C", "2i", 0.226, 0.6621, 0.2658], ["C", "2i", 0.2729, 0.8237, 0.2658], ["C", "2i", 0.3191, 0.2942, 0.9703], ["C", "2i", 0.343, 0.5802, 0.3069], ["C", "2i", 0.3703, 0.4332, 0.6076], ["C", "2i", 0.4348, 0.9009, 0.3049], ["C", "2i", 0.453, 0.185, 0.6542], ["C", "2i", 0.4841, 0.2934, 0.0258], ["C", "2i", 0.4889, 0.0723, 0.3013], ["C", "2i", 0.4962, 0.3452, 0.6526]]}}, "measured": ["Measured at 100 K: a = 8.563 Å, b = 8.609 Å, c = 10.728 Å, α = 110.25°, β = 97.55° and γ = 96.70° (Inorganic Chemistry, 2012; COD 4330759). The relaxed volume is 6.8% smaller. In the measured cell, the relaxed fractional coordinates put every atom but H within 0.18 Å of its measured place, and every H within 0.49 Å. A measured place of H is often rough, above all where it was found with X-rays, which hardly see H and put it too near the atom that it is bonded to."], "notes_on_the_results": {"notes": ["DFT reaches this structure both by itself and after a learned potential has taken the relaxation's first steps. No distortion of lower symmetry was looked for, except any that an order of spins or orbitals brings, so the crystal may be unstable against one.", "Its volume ends 7% smaller than in the measured structure from which it began. The calculation leaves out thermal and zero-point expansion.", "The strongest bonds, judged by their lengths, form separate CoC₂₆N₄H₃₄ and C₂H₃N groups, and the shortest contact between those is N–H at 2.18 Å. Between atoms other than H it is N–N at 3.19 Å.", "The formation energy is relative to N₂ molecules, H₂ molecules, ferromagnetic fcc Co (lower in r²SCAN+rVV10 than its usual form) and graphite.", "The magnetic order is undecided, since the lowest states are too close to rank with confidence. The spins lie 8.3 Å or more apart and hardly couple, so they would be paramagnetic at all but the lowest temperatures.", "The band gap is indirect, from the zone-boundary point k = (0, 0, 0.5) to the zone-boundary point k = (0, 0.5, −0.5). Both edges of the gap belong to the minority spin. The least direct gap within one spin lies at the zone-boundary point k = (0.5, −0.5, 0). Here k is in the reciprocal axes of the conventional cell."]}, "run_times": {"relaxation_and_ground_state": ["The learned potential PET-OMat, first guess at the structure, which DFT may not use (77 atoms): 50 s on 4 vCPUs (AMD EPYC).", "r²SCAN+rVV10 single point, 28 runs: from 8 s (77 atoms, 12 k-points, light settings) to 63 s (77 atoms, 18 k-points, spin-polarised) on 16 vCPUs, summing to 11 min.", "r²SCAN+rVV10 relaxation, 5 runs (spin-polarised): from 15 s (77 atoms, 18 k-points, 2 steps) to 4.3 min (154 atoms, 36 k-points, 2 steps) on 16 vCPUs, summing to 7.5 min.", "r²SCAN+rVV10 single point with band energies, 2 runs (77 atoms, 72 k-points, spin-polarised): 52 s (bands at 53 k-points) and 79 s (bands at 72 k-points) on 16 vCPUs (AMD EPYC).", "Together these used 5.5 vCPU-hours."]}}